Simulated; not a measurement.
{"formula": "LaMg3Cu", "space_group": "P2_1/m", "property": "Bader charges", "method": {"name": "r²SCAN, with Bader's analysis of the density", "program": "our DFT code", "known_error": "In our tests on over 100 crystals, our DFT code's and VASP's mean charges of an element differed by 0.01 e in the median, and by about 0.3 e at most, in perchlorates, where our DFT code's match a calculation with all the electrons."}, "notes": ["Sites are numbered by element in the order of the structure's list, and are given only where an element's atoms differ by 0.05 e or more.", "A Bader charge is not an oxidation state: in a salt it's usually smaller, and in an alloy it also counts how the atoms share the space.", "Our own script averages the atoms' charges, and gives any maximum of the density on a bond between two like atoms of a non-metal or metalloid to those atoms.", "Electrons between the atoms, as in an electride, count as an atom's unless the density has a maximum there."], "structure": {"cell": {"a": 5.688, "b": 5.953, "c": 7.496, "beta": 111.8}, "sites": [["La", "2e", 0.0883, 0.25, 0.3782], ["Mg", "2e", 0.0447, 0.25, 0.8872], ["Mg", "4f", 0.4841, 0.5049, 0.1989], ["Cu", "2e", 0.6638, 0.25, 0.5367]], "relaxed_in": "r²SCAN", "starting_structure": "a calculated one from the Alexandria database"}, "values": {"mean_charges_e": {"La": 1.07, "Mg": 0.54, "Cu": -2.69}, "charges_of_unlike_sites_e": {"Mg1": 0.65, "Mg2": 0.49}, "mean_basin_volumes_Å3": {"La": 27.3, "Mg": 17.7, "Cu": 37.5}}, "ground_state": {"method": "r²SCAN", "program": "our DFT code", "energy_above_hull_meV_per_atom": 51, "magnetic_order": "none"}, "run_times": {"this_property": ["Our DFT code, r²SCAN single point with Bader charges (10 atoms, 392 k-points): 16 s on 16 vCPUs (AMD EPYC)."]}}